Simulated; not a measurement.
{"material": "amorphous Co₆₀Fe₃₀B₁₀", "nominal_atomic_percent": {"B": 10.0, "Co": 60.0, "Fe": 30.0}, "how_its_cells_were_made": "The learned potential PET-OMat-S 1.0 cooled 4 melts of about 100 atoms (starting temperature 2700 to 3100 K) at 73 to 84 K/ps, with its pressure corrected to DFT's, to 45% of their starting temperature, and then to 300 K in a few ps. VASP, in r²SCAN at one k-point, with collinear spin from a ferromagnetic start, then relaxed each glass's atoms and volume at 0 K. So fast a quench leaves more disorder than a real glass has, and the composition may really crystallise or unmix.", "cell": "Number 2 of 4. One cell's values scatter about the glass's.", "atoms_in_the_cell": {"B": 10, "Co": 60, "Fe": 30}, "structure": {"method": "A learned potential's quench, relaxed in r²SCAN by VASP.", "cubic_cell_side_angstrom": 10.237, "positions_angstrom": {"B": [[4.86, 7.62, 7.14], [7.2, 7.16, 2.01], [5.15, 9.34, 2.16], [7.06, 2.76, 4.84], [5.89, 2.9, 1.6], [2.79, 10.04, 4.09], [10.19, 5.07, 4.05], [5.13, 4.75, 6.33], [8.73, 10.16, 2.87], [8.08, 7.58, 4.89]], "Co": [[6.47, 4.72, 4.78], [7.66, 9.34, 6.1], [2.93, 7.1, 7.33], [5.3, 2.7, 6.13], [1.98, 4.91, 1.22], [2.68, 7.16, 1.13], [1.58, 3.82, 7.89], [0.71, 6.43, 2.53], [9.3, 1.91, 2.11], [7.03, 0.98, 2.64], [4.06, 9.32, 7.99], [6.17, 6.92, 3.9], [0.83, 8.36, 6.45], [7.01, 4.25, 7.11], [0.07, 9.53, 9.04], [1.96, 4.37, 3.62], [9.47, 9.2, 4.59], [3.87, 3.55, 2.0], [4.9, 1.05, 1.52], [10.11, 6.99, 4.79], [6.57, 6.66, 0.03], [9.23, 3.84, 7.73], [5.34, 0.33, 9.51], [5.48, 2.6, 3.56], [0.59, 2.6, 4.11], [3.89, 8.21, 3.49], [8.74, 3.41, 0.14], [7.89, 1.89, 6.64], [4.76, 2.62, 10.12], [4.74, 0.18, 3.69], [7.79, 10.15, 8.71], [4.52, 6.49, 5.46], [4.1, 4.22, 4.47], [0.59, 1.15, 0.4], [2.18, 6.5, 4.85], [1.24, 0.42, 5.23], [1.12, 1.75, 8.5], [2.44, 2.59, 6.03], [4.34, 5.22, 0.33], [2.52, 5.66, 9.15], [9.13, 1.72, 8.83], [7.15, 1.64, 0.42], [3.87, 0.63, 5.86], [2.75, 0.62, 9.86], [8.34, 5.87, 3.43], [3.64, 5.94, 2.91], [3.86, 9.12, 0.57], [5.14, 7.39, 1.65], [2.68, 0.23, 2.09], [0.1, 2.28, 6.4], [8.89, 10.17, 0.85], [0.34, 4.48, 9.75], [1.49, 8.49, 3.58], [0.68, 4.55, 5.83], [5.41, 8.84, 5.57], [3.76, 1.68, 8.0], [6.77, 6.9, 6.33], [8.81, 3.71, 4.91], [8.64, 8.02, 10.08], [2.54, 3.15, 9.96]], "Fe": [[4.29, 3.9, 8.21], [8.97, 7.94, 7.54], [8.73, 5.73, 6.09], [3.05, 8.66, 5.67], [3.07, 1.96, 3.86], [0.36, 6.71, 0.04], [7.03, 8.96, 3.39], [6.42, 0.8, 4.98], [6.56, 4.23, 10.13], [8.32, 5.82, 8.73], [9.17, 8.11, 2.35], [4.38, 7.38, 9.42], [6.54, 8.24, 8.34], [8.48, 5.67, 1.08], [5.96, 5.13, 2.26], [6.65, 9.18, 0.68], [0.62, 6.12, 7.64], [7.64, 3.47, 2.65], [9.65, 0.1, 6.9], [10.05, 4.18, 2.14], [8.83, 1.29, 4.52], [0.57, 0.35, 2.96], [2.0, 10.22, 7.44], [2.99, 4.93, 6.46], [1.03, 8.95, 1.04], [5.56, 5.85, 8.14], [2.03, 8.25, 9.12], [6.5, 2.35, 8.49], [1.69, 2.49, 1.86], [5.89, 0.4, 7.24]]}}, "density": {"method": "The volume that VASP's r²SCAN gave after the learned potential's quench.", "known_error": "Against 31 measured amorphous metals it was 3% high on average, and its root-mean-square error in a change was 9%.", "g_per_cm3": 8.23}}